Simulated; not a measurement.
{"formula": "SrCO3", "space_group": "P2_1/m", "property": "orbital make-up of the electronic states", "method": {"name": "r²SCAN, with Löwdin's projections of the states", "program": "our DFT code", "known_error": "In our tests on 61 crystals, our DFT code and VASP agreed within 0.05 eV on a centre and 1 point on a share nine times in ten, but another choice of orbitals often changes a share by 10 to 60% of itself, and typically moves a centre by 0.1 eV, or by 0.3 for an early metal's d and 0.7 for a metal's p."}, "notes": ["Our DFT code projects the states on free atoms' orbitals, made orthogonal by Löwdin's method, and our own script averages over energy, so counts and shares are approximate.", "A shell's centre is the mean energy of the middle 80% of its filled states, over all its element's atoms, and its marks are the means around their 10% and 90% points. Its count includes its share of the bonds, so a formally empty shell has one too.", "What a shell has below the lowest energy that is counted, as in the 2s bands of N, O and F, is left out, so its count can be short.", "Energies are from the valence-band top, and states are counted down to −12 eV. A shell may have gaps between its marks, so its centre is a mean and needn't be a level. Weight in a distant band can pull a mark far out, and the centre too.", "The shares of the highest filled and the lowest empty state are means over any states that are degenerate with them. Those within 0.3 eV can differ, since a flatter band nearby can outweigh that state.", "The rest of the states lies in shells that aren't named, such as most elements' outer s, or in no orbital, as between the atoms. Most metals' empty p shells aren't projected on, so their neighbours' counts and shares take in part of that weight.", "The empty d shell of Sr is projected on for the shares, and not for the counts.", "The d shell of Sr is wide enough to take in part of the neighbours' states, so its weight in the filled states can be too high.", "The remaining notes are on the crystal's structure and ground state.", "The gap in r²SCAN is typically 20 to 30% too narrow, by our tests."], "values": {"filled_shells": {"C 2p": {"electrons_per_atom": 1.4, "centre_eV": -6.0, "lower_mark_eV": -6.4, "upper_mark_eV": -5.6}, "O 2p": {"electrons_per_atom": 4.9, "centre_eV": -3.13, "lower_mark_eV": -6.9, "upper_mark_eV": -0.8}}, "shares_within_0.3_eV_of_the_valence_band_top_percent": {"O 2p": 98, "Sr 4d": 1, "the rest": 1}, "shares_within_0.3_eV_of_the_conduction_band_bottom_percent": {"C 2p": 34, "Sr 4d": 33, "O 2p": 19, "the rest": 14}, "shares_of_the_highest_filled_state_percent": {"O 2p": 100}, "shares_of_the_lowest_empty_state_percent": {"Sr 4d": 42, "C 2p": 33, "O 2p": 17, "the rest": 8}}, "structure": {"cell": {"a": 4.298, "b": 5.081, "c": 6.419, "beta": 108.22}, "sites": [["Sr", "2e", 0.1082, 0.25, 0.2723], ["C", "2e", 0.5014, 0.25, 0.746], ["O", "2e", 0.8029, 0.25, 0.8683], ["O", "4f", 0.3554, 0.0307, 0.6786]], "relaxed_in": "r²SCAN", "starting_structure": "a calculated one from the Open Quantum Materials Database"}, "ground_state": {"method": "r²SCAN", "program": "our DFT code", "energy_above_hull_meV_per_atom": 18, "magnetic_order": "none"}, "notes_on_the_results": {"notes": ["The remaining notes are on the crystal's structure and ground state.", "The crystal's relaxation began in space group P2_1/c with 20 atoms in the primitive cell, and ended within 0.03 Å of the higher symmetry of space group P2_1/m.", "The crystal lies 18 meV per atom above another structure of this formula, a measured one (COD 9008198) in space group Pnma."]}, "run_times": {"this_property": ["Our DFT code, r²SCAN single point with density of states, 2 runs (10 atoms, 120 k-points, 1,386-point k-mesh for the density of states): 15 s each on 16 vCPUs (AMD EPYC).", "Of these, the runs added for the analysis of the shells (methods run: r²SCAN) used 4.0 vCPU-minutes.", "Of these, the runs added for the analysis of the band edges (methods run: r²SCAN) used 4.0 vCPU-minutes.", "A calculation may also rest on runs that weren't added for it."]}}